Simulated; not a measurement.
{"step": "hfac* + NH3* → Hhfac* + NH2*", "abbreviations": {"Hhfac": "hexafluoroacetylacetone (enol), C5H2O2F6", "hfac": "hexafluoroacetylacetonate, C5HO2F6"}, "face": "Rh(211)", "about": "Part of a network of reactions for the thermal atomic layer deposition of Rh on itself. The slab was cut from the crystal at rev-vdW-DF2's lattice (a = 3.811 Å), and is 8.4 Å thick, with its lowest 50% of atoms held. It has (111) terraces three atoms wide, between (100) steps. In rev-vdW-DF2's tests of this slab with Cl, CO and an adatom, a finer k-mesh than the energies' moved an energy of adsorption by up to 0.02 eV (1.3%), a wider cell (where the site was the same) by 0.006 eV (0.4%), and more held layers by 0.03 eV (1.7%), where the percentages are of those energies' mean size. The clean slab has no moment in rev-vdW-DF2, but r²SCAN+rVV10 has a magnetic state that is 2 meV an atom lower, which isn't used.", "method": "Plane-wave PAW DFT in our DFT code. rev-vdW-DF2 made the structures and vibrations, from starts that learned potentials proposed, and r²SCAN+rVV10, optB88-vdW and RPBE are single points on those structures. optB88-vdW is close kin to rev-vdW-DF2, so their agreement shows little, and RPBE has no dispersion, so it binds large fragments too weakly. A star marks what is adsorbed. Each fragment is alone in its cell on a clean face, where a film that grows is crowded and rough. Energies are electronic, with no zero-point energy unless they say so. The slab is Rh120, with its lowest 60 atoms held, in a cell of 1.78 nm² by 25 Å, with a dipole correction. Its k-mesh is 2×2 shifted for structures and 2×2 shifted for energies, which are extrapolated from a Gaussian smearing of 0.2 eV. Each energy had a search for lower electronic states. rev-vdW-DF2's also tested for a magnet, and the other methods have spin only where it found one. Wavenumbers are with the slab held still, so by the reduced mass the stretch of a bond to one of its atoms is too low, by up to about half where that atom is much the lighter. Reactants and products are each at their lowest found, and apart, from runs that aren't among those timed here. Atoms count as bonded within 1.22 times the sum of their covalent radii plus 0.1 Å, and hollows of different stacking aren't told apart.", "search": "The learned potential PET-MAD began 18 scans and 40 guesses with the bonds half made, and refined the lowest, which it also tried at 24 other places. Another learned potential climbed from 32 copies of the lowest tops. DFT tried 4 of the lowest paths, and a lower one may exist. Moves between sites and conformers are taken to be faster than the step. One calculator jumped between all these structures, which is the likely cause of any warning on its trajectory's energy.", "known_errors": ["Against 15 barriers of small molecules on Ru, Rh, Ir and NiAl, derived from measurements (three are those of functionals that match molecular beams, one of them RPBE), the mean absolute error was 0.41 eV (46% of the mean size) in rev-vdW-DF2, 0.50 (55%) in r²SCAN+rVV10, 0.35 (39%) in optB88-vdW and 0.16 (18%) in RPBE. On average rev-vdW-DF2 put the 7 from the gas 0.56 eV (77%) too low, the 5 splittings on the surface 0.29 eV (31%) too low and the 3 recombinations 0.28 eV (22%) too high. In rev-vdW-DF2, 29 differences between them of over 0.2 eV (0.87 on average) were 58% off, and 86% had the right sign. So rev-vdW-DF2 missed our pass mark (0.2 eV and 25%, with differences under 50% off and 85% right in sign). RPBE met it. Trends between faces are barely tested. No measured case had a halogen, a precursor or a large ligand, or was on Mo or a silicide.", "A random 162 steps were searched again on PET-MAD alone, about three times as hard and from another seed. In rev-vdW-DF2 its top was over 0.1 eV lower (about 14% of a typical barrier) in 24, and that much higher in 11. Only 10 of the lower ones were converged saddles that lead to the products, and those were at most 0.5 eV lower.", "As a test of the program alone, VASP made r²SCAN+rVV10 single points on the same structures for 1099 steps of smaller fragments without spin. Its barriers differed from our DFT code's by a mean 0.004 eV (0.6% of their mean size), and by at most 0.03."], "outcome": "The top is a saddle that was converged on DFT's forces, with a negative curvature along its mode. DFT relaxations from its two sides gave the structures before and after it. Those could stop at 0.05 eV/Å, so either may be a shelf and no true minimum.", "top_above_the_reactants_eV": {"rev-vdW-DF2": 0.95, "r²SCAN+rVV10": 0.96, "optB88-vdW": 0.94, "RPBE": 1.03, "range": "0.09 eV, 9% of their mean size (0.02 eV without RPBE)"}, "reaction_energy_eV": {"rev-vdW-DF2": -0.2, "r²SCAN+rVV10": -0.17, "optB88-vdW": -0.2, "RPBE": -0.47, "range": "0.30 eV, 115% of their mean size (0.03 eV without RPBE)", "signs": "agree"}, "rates": {"about": "By transition-state theory, at kT/h over the highest in free energy of the top and the two sides, with no tunnelling, diffusion or count of equivalent paths. Where two fragments meet, a constant is per site, and is to be multiplied by both coverages. The adsorbate's atoms vibrate harmonically on a rigid slab, with imaginary modes and those under 50 cm⁻¹ raised to that, which understates the entropy of what is loosely bound.", "°C": [200, 300, 400], "forward": {"rev-vdW-DF2_zero_point_change_to_the_top_eV": -0.14, "rev-vdW-DF2_prefactor_over_the_top_at_300_°C_per_s": "2.4e+11", "log10_rate_constant_per_s": {"rev-vdW-DF2": [2.7, 4.2, 5.3], "r²SCAN+rVV10": [2.6, 4.1, 5.2], "optB88-vdW": [2.8, 4.3, 5.3], "RPBE": [1.8, 3.5, 4.7], "range": [1.0, 0.8, 0.6], "range_without_RPBE": [0.2, 0.2, 0.1]}}, "backward": {"rev-vdW-DF2_zero_point_change_to_the_top_eV": -0.14, "rev-vdW-DF2_prefactor_over_the_top_at_300_°C_per_s": "4.1e+12", "log10_rate_constant_per_s": {"rev-vdW-DF2": [1.9, 3.8, 5.2], "r²SCAN+rVV10": [2.0, 3.9, 5.3], "optB88-vdW": [1.9, 3.9, 5.2], "RPBE": [-1.9, 0.7, 2.5], "range": [3.9, 3.2, 2.8], "range_without_RPBE": [0.1, 0.1, 0.1]}}}, "in_rev-vdW-DF2": {"apart": {"hfac*": "O to 2 Rh (×2); C to 1 Rh (×3)", "NH3*": "N to 1 Rh", "NH2*": "N to 2 Rh", "Hhfac*": "O to 1 Rh; C to 1 Rh (×3)"}, "along_the_path": {"before": {"eV_against_the_top_on_the_structures_mesh": -1.07, "parting_N15–H17_Å": 1.03, "forming_O6–H17_Å": 2.33, "bonded": "O to 2 Rh; C to 1 Rh (×3); O to 1 Rh; N to 1 Rh"}, "top": {"eV_against_the_top_on_the_structures_mesh": 0.0, "parting_N15–H17_Å": 1.43, "forming_O6–H17_Å": 1.16, "bonded": "O to 2 Rh; C to 1 Rh (×3); N to 2 Rh"}, "after": {"eV_against_the_top_on_the_structures_mesh": -0.56, "parting_N15–H17_Å": 2.67, "forming_O6–H17_Å": 0.99, "bonded": "O to 1 Rh (×2); C to 1 Rh (×3); N to 2 Rh"}}, "at_the_top": {"bonds_to_the_slab_Å": {"O1–Rh(s)": [2.11, 2.22], "C2–Rh(s)": [2.12], "C3–Rh(s)": [2.23], "C5–Rh(s)": [2.18], "N15–Rh(s)": [2.15, 2.38]}, "own_bonds_Å": {"O1–C2": 1.38, "C2–C3": 1.48, "C3–C5": 1.44, "C5–O6": 1.37, "C5–C7": 1.53, "C7–F8": 1.36, "C7–F9": 1.35, "C7–F10": 1.37, "C2–C11": 1.54, "C11–F12": 1.36, "C11–F13": 1.35, "C11–F14": 1.36, "O6–H17": 1.16}, "bader_charge_e": -1.08, "bader_charges_e": {"O1": -0.94, "C2": 0.5, "C3": -0.08, "C5": 0.53, "O6": -1.06, "C7": 1.73, "F8": -0.61, "F9": -0.65, "F10": -0.64, "C11": 1.74, "F12": -0.61, "F13": -0.64, "F14": -0.65, "N15": -1.08}, "work_function_eV": {"clean": 5.14, "with_it": 5.18}, "d_band_centre_of_the_bonded_atoms_when_clean_eV": -1.69, "largest_move_of_a_slab_atom_Å": 0.25, "wavenumbers_cm-1": "976i 51 53 58 62 67 81 104 135 159 178 187 225 229 274 301 313 361 376 396 424 454 476 507 512 541 545 588 624 648 678 705 729 761 782 806 882 964 997 1042 1058 1088 1095 1152 1180 1196 1280 1341 1407 1469 1541 3061 3322 3420", "structure_Å": "O1 0.00 0.00 1.58; C2 -1.32 -0.39 1.44; C3 -1.69 -1.82 1.42; H4 -2.77 -1.95 1.53; C5 -0.93 -3.00 1.69; O6 0.39 -2.97 2.06; C7 -1.69 -4.12 2.41; F8 -1.55 -3.98 3.75; F9 -3.01 -4.13 2.14; F10 -1.21 -5.37 2.10; C11 -2.22 0.43 2.38; F12 -1.95 0.11 3.67; F13 -2.04 1.76 2.26; F14 -3.54 0.18 2.17; N15 1.71 -5.17 1.84; H16 2.62 -5.08 2.29; H17 0.93 -4.00 2.10; H18 1.14 -5.83 2.39; Rh(s) 0.28 1.58 0.05; Rh(s) 0.94 -1.01 -0.02; Rh(s) -1.62 -0.16 -0.65; Rh(s) -1.09 -2.83 -0.48; Rh(s) 1.40 -3.70 -0.01; Rh(s) 1.91 -6.34 0.06"}}, "notes": ["Whatever has over nine atoms other than H is in a wider cell than the rest. Each energy is taken against its own cell's clean slab."], "notes_on_the_results": {"doubts": ["The minimum just before the top, with the reactants side by side, lies 0.12 eV below them apart, so the barrier from there is that much higher."]}, "run_times": ["a search for a fragment's poses with the learned potential PET-MAD (134 atoms): 1,360 s on 16 vCPUs (AMD EPYC).", "a search for a step's saddles with the learned potential PET-MAD (138 atoms): 3,196 s on 16 vCPUs (Intel Xeon).", "rev-vdW-DF2 search for a saddle and its ends in our DFT code, with the learned potential PET-MAD choosing the steps, 2 runs (138 atoms): 2,391 to 3,182 s each on 16 vCPUs (AMD EPYC, Intel Xeon).", "rev-vdW-DF2 relaxation of a slab in our DFT code (120 atoms): 124 s on 16 vCPUs (AMD EPYC).", "rev-vdW-DF2 single point on a slab in our DFT code, with a search for lower electronic states, 3 runs (120 to 138 atoms): 351 to 678 s each on 16 vCPUs (AMD EPYC, Intel Xeon).", "r²SCAN+rVV10 single point on a slab in our DFT code, with a search for lower electronic states, 2 runs (120 to 138 atoms): 295 to 384 s each on 16 vCPUs (AMD EPYC).", "optB88-vdW single point on a slab in our DFT code, with a search for lower electronic states, 2 runs (120 to 138 atoms): 85 to 116 s each on 16 vCPUs (AMD EPYC).", "RPBE single point on a slab in our DFT code, with a search for lower electronic states, 2 runs (120 to 138 atoms): 93 to 174 s each on 16 vCPUs (AMD EPYC, Intel Xeon).", "searches for saddles and their ends with a learned potential, and not DFT (138 atoms): 59 s on one shared H100.", "rev-vdW-DF2 force constants of an adsorbate by finite differences in our DFT code, 3 runs (138 atoms): 1,841 to 4,771 s each on 16 vCPUs (AMD EPYC, Intel Xeon)."]}